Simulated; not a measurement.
{"what": "The least recoil energy that knocks SO₂ off a surface, as in sputtering and in the ion step of plasma atomic layer etching", "surface": "a monolayer of MoS₂, then modified (S replaced by 2 O: 4 in the cell, or 2.9 per nm²)", "kick": "It's given to the group SO₂, led by its S, with ligands that it shared with its neighbours, along the outward normal. All its atoms get the same velocity, whereas a real collision usually hits one. Of a recoil of the S alone, only 50% would be the motion of the group as a whole, so its threshold could be quite different.", "series": "Other records change the material, its ending, the modifier, its coverage, the kicked atoms or the angle.", "method": "Born–Oppenheimer molecular dynamics in plane-wave PAW DFT, with r²SCAN in VASP, a cutoff of 400 eV and no dipole correction. It has Γ alone, Gaussian smearing of 0.08 eV, whose free energy it follows, and the PAW files Mo, O and S.", "search": "The kicked atoms are given one common velocity, and the rest start still, at 0 K. Velocity Verlet moves them on VASP's forces, with no thermostat and a time step that keeps each move under about 0.1 Å. As bonds stretch, the electrons are solved again from spin-polarised starts, and a lower state is taken. A trial near the threshold then goes back to about where that state became the lower. The energy that it still gains is added to the outward motion of the kicked atoms and their ligands. A trial ends once the leading atom has turned back, or has come clear, with whatever it carries, by 2.5 Å more than the covalent radii's sum and at least 4 Å, or by 0.8 Å less once it's over the whole slab and pulled by under 0.2 eV/Å. One that does neither in 1.6 ps or 700 steps, or that nears the slab's next image, counts as not leaving. One that is clear counts as leaving if it has energy to spare. That is its kinetic energy along the normal, less the binding that remains and the numerical drift of the total energy, of which a hot molecule, or one with atoms that weren't kicked, is charged only its rise's share. The binding comes from the slab and the fragment calculated apart, each neutral and as it stands. Kicks are tried until one that takes it off and one that doesn't lie within 6%. That assumes that a stronger kick never does less, which can fail where the atom runs into others or can take them with it. Where that seemed likely, a weaker kick was tried too.", "limits": "This is one site and one direction, and counts only the first flight. What leaves is taken to be neutral, and the electrons stay in their lowest state that was found. Their total spin is free to change, which a real flight may be too quick for, and would then cost more. There are no vibrations, which would spread the threshold, and no spin–orbit coupling, which would lower it for a heavy open-shell atom. It isn't the ion energy at which sputtering begins, since an ion passes on only part of its energy, and that has to be turned outwards.", "check_against_measurements": "Three thresholds in r²SCAN were checked against electron-beam damage. A threshold's largest part is the energy to free an atom, which was checked by 24 elements' cohesive energies, without zero-point or spin–orbit terms. In r²SCAN those are a mean of 0.36 eV (6%) off, and the differences between elements 0.51 eV (25%), of which 94% have the right sign. The three thresholds meet the marks that were set beforehand, and those differences miss theirs, of 20%. Neither check has a surface of this sort, so it's unchecked.", "slab": "Mo₁₆O₈S₂₈, over 140 Å². The sheet has the bulk crystal's lattice, and hangs free. The modified layer is the lowest, in r²SCAN+rVV10 in our DFT code, of those that learned potentials proposed after 20,182 trial structures. A plasma leaves a layer that is less ordered, and often thicker. Its lattice is r²SCAN+rVV10's, from our DFT code. Its free atoms were relaxed in r²SCAN in VASP, to a largest force of 0.04 eV/Å.", "threshold_in_r²SCAN": {"eV": 2.52, "between_eV": [2.458, 2.577], "found": "as the middle of those two kicks, to within 2.4%", "the_S_leaves_just_above_it_as": "SO₂", "ratio_to_the_frozen_removal_energy": 0.83}, "the_kicked_atoms": {"about": "In r²SCAN, before the kick. Bonds are judged by distance, up to 1.25 times the covalent radii's sum, but none is counted between a compound's cations, and only one for an H on a non-metal. Bader's charges scatter by about 0.1 e between like atoms.", "kicked_mass_Da": 64.1, "depth_of_the_S_under_the_highest_atom_Å": 0.87, "bonds_to_the_rest_Å": {"S–O": [1.7], "O–Mo": [1.97]}, "bonds_within_the_group_Å": {"S–O": [1.43, 1.57]}, "Bader_charges_e": {"the_kicked_S": 2.47, "the_whole_group": 0.02, "mean_of_the_atoms_that_hold_it": {"Mo": 2.11, "O": -1.08}}, "the_slab's_gap_on_these_k_points_eV": 0.48, "the_slab's_moment_μB": 0.0}, "frozen_removal_energy": {"about": "The energy to take the kicked atoms far away with every atom frozen, theirs and the slab's, as single points on the r²SCAN structure. The slab and the free atoms are each neutral, and each the lowest that a few starting spins led to. The other methods start from r²SCAN's electronic states, and only rVV10 has long-range dispersion. Nothing relaxes, so it's more than a desorption energy.", "eV": {"r²SCAN": 3.02, "r²SCAN+rVV10": 3.31, "PBEsol": 3.06, "RPBE": 1.85, "HSE06": 2.96}, "the_methods": "agree that it costs energy", "spread_eV": 1.46, "spread_%_of_r²SCAN's": 48.4, "moments_in_r²SCAN_μB": {"free SO₂": 0, "the slab that is left": 1.99}}, "trials_in_r²SCAN": [{"kick_eV": 2.344, "outcome": "the S turned back", "after_fs": 332, "steps_calculated": 112, "highest_rise_of_the_group's_centre_Å": 2.14, "drift_of_the_total_energy_%_of_the_kick": 6.9}, {"kick_eV": 2.458, "outcome": "the S turned back", "after_fs": 344, "steps_calculated": 122, "highest_rise_of_the_group's_centre_Å": 2.21, "gained_by_changes_of_spin_state_eV": 0.03, "drift_of_the_total_energy_%_of_the_kick": 7.3}, {"kick_eV": 2.577, "outcome": "SO₂ leaves", "after_fs": 485, "steps_calculated": 163, "highest_rise_of_the_group's_centre_Å": 3.36, "binding_that_remains_eV": 0.0, "spare_eV": 0.31, "gained_by_changes_of_spin_state_eV": 0.03, "drift_of_the_total_energy_%_of_the_kick": 9.6}, {"kick_eV": 2.719, "outcome": "SO₂ leaves", "after_fs": 323, "steps_calculated": 110, "highest_rise_of_the_group's_centre_Å": 3.35, "binding_that_remains_eV": 0.04, "spare_eV": 0.27, "drift_of_the_total_energy_%_of_the_kick": 4.9}, {"kick_eV": 4.531, "outcome": "SO₂ leaves", "after_fs": 135, "steps_calculated": 52, "highest_rise_of_the_group's_centre_Å": 3.69, "kinetic_energy_along_the_normal_eV": 2.04, "binding_that_remains_eV": 0.02, "spare_eV": 1.89, "drift_of_the_total_energy_%_of_the_kick": 2.9}], "the_slowest_flight_that_left": {"about": "In r²SCAN, after the kick of 2.577 eV. The rise, the kinetic energy and the pull are along the normal, for the centre of mass of the kicked atoms with any ligands that hung on them, less any that have broken away. Their moment is that within the PAW spheres, which hold only part of it.", "columns": ["fs", "rise_Å", "kinetic_energy_eV", "the_cell's_potential_energy_eV", "pull_back_eV_per_Å", "moment_μB"], "rows": [[20.04, 0.52, 1.83, 0.69, 1.87, 0.02], [44.04, 1.01, 1.02, 1.33, 1.44, 0.01], [80.04, 1.52, 0.4, 1.66, 1.08, 0.13], [266.04, 2.01, 0.11, 1.67, -0.47, 0.58], [401.03, 2.5, 0.28, 0.72, -0.58, 0.0], [452.03, 3.02, 0.61, -0.04, 0.0]], "hardest_pull_eV_per_Å": 1.88, "at_a_rise_of_Å": 0.59, "as_SO₂_comes_clear": {"angle_from_the_normal_deg": 48, "kinetic_energy_of_its_sideways_motion_eV": 0.44, "kinetic_energy_of_its_rotation_and_vibration_eV": 0.35, "kinetic_energy_of_the_slab_eV": 0.96, "largest_move_of_an_atom_of_the_slab_Å": 2.07}}, "tests_of_the_method": {"The frozen removal energy in r²SCAN on a shifted 2×2 mesh": {"eV": 2.97, "difference_eV": -0.05, "difference_%": -1.8}}, "structure": {"about": "In Å, with atoms counted from 0.", "cell": [[12.693, 0.0, 0.0], [-6.346, 10.992, 0.0], [0.0, 0.0, 19.3]], "symbols": ["S", "S", "S", "S", "S", "S", "S", "S", "S", "S", "S", "S", "S", "S", "S", "S", "Mo", "Mo", "Mo", "Mo", "Mo", "Mo", "Mo", "S", "Mo", "Mo", "Mo", "Mo", "Mo", "Mo", "S", "S", "S", "S", "S", "O", "S", "S", "S", "Mo", "S", "S", "Mo", "Mo", "O", "O", "O", "O", "O", "S", "O", "O"], "positions": [[1.613, 0.924, 2.03], [-0.036, 3.614, 1.807], [-1.642, 6.42, 1.818], [-3.148, 9.183, 2.039], [4.782, 0.924, 2.059], [3.188, 3.742, 2.019], [1.548, 6.396, 2.061], [0.088, 9.132, 2.046], [7.929, 0.899, 2.062], [6.333, 3.666, 2.051], [4.775, 6.444, 2.029], [3.212, 9.143, 2.077], [11.13, 0.893, 2.003], [9.488, 3.655, 1.937], [7.919, 6.458, 2.006], [6.351, 9.171, 2.049], [-0.012, 1.904, 3.509], [-1.581, 4.589, 3.397], [-3.121, 7.288, 3.517], [-4.747, 10.087, 3.601], [3.181, 1.886, 3.587], [1.409, 4.548, 3.457], [-1.531, 10.057, 3.599], [-3.112, 9.105, 5.125], [1.712, 10.056, 3.592], [0.012, 12.836, 3.624], [6.357, 7.332, 3.581], [4.771, 10.108, 3.586], [3.202, 12.853, 3.556], [1.615, 15.595, 3.553], [7.913, 11.995, 5.118], [0.009, 14.719, 5.127], [-4.697, 6.421, 5.114], [4.801, 11.986, 5.116], [11.106, 11.914, 5.155], [-1.609, 6.328, 4.547], [1.641, 11.911, 5.139], [3.274, 14.726, 5.078], [6.365, 9.18, 5.192], [-0.112, 7.19, 3.483], [1.279, 6.064, 6.491], [3.099, 3.811, 5.067], [4.069, 7.85, 5.828], [-1.556, 15.692, 3.56], [4.897, 6.402, 4.82], [0.069, 6.588, 7.05], [1.123, 6.114, 4.795], [3.264, 9.352, 4.86], [2.329, 7.233, 6.524], [0.093, 9.027, 5.089], [-0.081, 3.693, 4.547], [4.75, 8.08, 7.362]], "held_atoms": [], "kicked_atoms": [40, 45, 48], "direction_of_the_kick": [0, 0, 1], "moves_of_over_0.2_Å_by_the_end_of_the_trial_at_2.577_eV": {"S 0": [0.01, 0.06, 0.38], "S 1": [0.2, 0.2, 0.53], "S 2": [0.16, 0.04, 0.5], "S 3": [-0.01, -0.01, 0.35], "S 4": [-0.07, 0.04, 0.35], "S 5": [-0.07, 0.06, 0.52], "S 6": [0.3, 0.22, 0.66], "S 7": [-0.08, -0.03, 0.34], "S 8": [-0.05, 0.12, 0.18], "S 9": [-0.02, 0.06, 0.29], "S 10": [0.12, -0.09, 0.16], "S 11": [-0.07, 0.3, -0.08], "S 12": [0.12, 0.19, 0.22], "S 13": [0.15, 0.16, 0.36], "S 14": [0.09, 0.02, 0.32], "Mo 16": [0.06, 0.08, 0.4], "Mo 17": [0.14, 0.09, 0.48], "Mo 18": [0.03, 0.04, 0.4], "Mo 19": [-0.04, 0.01, 0.32], "Mo 20": [-0.01, 0.01, 0.43], "Mo 21": [0.12, 0.17, 0.64], "Mo 22": [-0.03, 0.04, 0.35], "S 23": [-0.05, 0.05, 0.35], "Mo 25": [0.0, 0.05, 0.26], "Mo 26": [-0.05, -0.04, 0.2], "Mo 29": [0.0, 0.04, 0.31], "S 30": [-0.02, -0.05, 0.38], "S 31": [0.04, 0.0, 0.32], "S 32": [-0.08, 0.05, 0.29], "S 33": [-0.06, -0.06, 0.19], "S 34": [0.06, 0.03, 0.34], "O 35": [0.09, 0.08, 0.47], "S 37": [0.01, -0.03, 0.28], "S 38": [-0.2, -0.03, 0.12], "Mo 39": [0.13, 0.08, 0.53], "S 40": [1.29, -0.38, 3.85], "S 41": [0.08, -0.03, 0.56], "Mo 42": [-1.04, -0.64, -0.95], "Mo 43": [0.01, -0.02, 0.38], "O 45": [3.6, -0.46, 2.4], "O 46": [0.15, 0.17, 0.53], "O 47": [-0.08, -0.11, -0.16], "O 48": [-1.15, -1.59, 3.35], "S 49": [0.03, 0.19, 0.4], "O 50": [0.08, 0.08, 0.5], "O 51": [-1.78, -0.72, -0.79]}}, "run_times": ["r²SCAN relaxation in VASP (52 atoms): 2,535 s on 16 vCPUs (AMD EPYC).", "single point in VASP (r²SCAN), 7 runs (49 to 52 atoms): 130 to 490 s each on 16 vCPUs (AMD EPYC, Intel Xeon).", "single points of a free atom or molecule in VASP, in several spin states (r²SCAN), 4 runs (3 atoms): 40 to 54 s each on 16 vCPUs (AMD EPYC, Intel Xeon).", "a leg of a r²SCAN trajectory in VASP, 12 runs (52 atoms): 1,649 to 4,602 s each on 16 vCPUs (AMD EPYC).", "single points in VASP (r²SCAN, r²SCAN+rVV10, PBEsol, RPBE), 2 runs (49 to 52 atoms): 390 to 442 s each on 16 vCPUs (AMD EPYC).", "single points of a free atom or molecule in VASP, in several spin states (r²SCAN, r²SCAN+rVV10, PBEsol, RPBE) (3 atoms): 87 s on 16 vCPUs (AMD EPYC).", "r²SCAN single point in VASP, with Bader's charges by critic2 (52 atoms): 250 s on 16 vCPUs (AMD EPYC).", "single points in VASP (r²SCAN, HSE06), 2 runs (49 to 52 atoms): 874 to 2,313 s each on 16 vCPUs (AMD EPYC).", "single points of a free atom or molecule in VASP, in several spin states (r²SCAN, HSE06) (3 atoms): 57 s on 16 vCPUs (AMD EPYC)."]}